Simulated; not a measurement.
{"material": "amorphous SiO₂/largely crystalline HfO₂ with an oxide layer of 75% Ta and 25% Ca", "family": "dipole layers between amorphous silica and largely crystalline hafnia", "design": {"dopant": "Ca", "codopant": "Ta", "share": 75}, "added_cations_1e14_per_cm2": {"Ca": 1.81, "Ta": 5.44}, "method": "Learned potentials made this structure. NEP89 quenched the two films, and PET-MAD relaxed them, and then, with every mass set to 25 u, melted the middle of the stack at 5000 K, held it at 3200 K for 4.5 ps, cooled it to 1400 K in 9 ps and then to 100 K, and relaxed it. r²SCAN at 500 eV (PAW, Γ point, dipole correction) then relaxed it for up to 12 steps, towards 0.12 eV/Å. Atoms tagged 0 stayed where the potentials put them, and those tagged 2 moved as one body. The undoped stacks' and crystalline oxides' values were calculated beforehand in the DFT code, with the same PAW files. A threshold shift is the vacuum step of a blank, which is the same stack with a layer of HfO₂, less this stack's.", "check_against_measurements": "This method missed its check: for six elements, differences between mean shifts were 0.32 V off, where 0.25 was allowed and predicting no change gives 0.44. That supports a large change's direction, and not its size. The other quantities are unchecked. No measured shift was compared for Ca.", "limits": "There is no silicon channel, gate metal or fixed charge, and the layer was put at the interface by hand. The potentials have no explicit long-range electrostatics. PET-MAD's energies favour large dipoles more than r²SCAN's do, so it probably exaggerates differences between layers. The slab's free faces can set its gap. The melt's height is fixed by an assumed volume for each oxide, which the added thickness mostly repeats.", "note": "This is one small glass. Its step scatters from glass to glass by 0.6 to 1.2 V, depending on the layer, so only the mean of many is a prediction. A state's shares are as the DFT code divides it among the atoms, and another division would give other shares.", "zero_of_the_shifts": "The blank only adds HfO₂ to HfO₂, which should shift nothing, yet its vacuum step lies 0.26 ± 0.05 V from that of the stack with no layer, for an unknown cause. So the zero of these shifts is unsure by about that much, and those from the blank were mostly more negative than the measured ones.", "threshold_shift_of_all_cells_V": {"mean": -0.268, "standard_error": 0.07, "cells": 128, "mean_from_the_stack_with_no_layer": -0.003}, "r2SCAN": {"vacuum_step_hafnia_less_silica_eV": -2.066, "slab_gap_eV": 3.201, "highest_filled_state_shares": {"Si": 0.04, "O": 0.95, "Hf": 0.0, "Ta": 0.0, "Ca": 0.01}, "lowest_empty_state_shares": {"Si": 0.0, "O": 0.36, "Hf": 0.09, "Ta": 0.55, "Ca": 0.0}, "threshold_shift_V": 0.225, "largest_force_left_eV_per_angstrom": 0.111, "dopants": {"Ca": {"effective_coordination_number": 4.05, "oxygen_bond_angstrom": 2.296, "share_of_its_oxygens_on_Si": 0.44, "share_of_its_oxygens_on_Hf": 0.44}, "Ta": {"effective_coordination_number": 4.74, "oxygen_bond_angstrom": 1.907, "share_of_its_oxygens_on_Si": 0.52, "share_of_its_oxygens_on_Hf": 0.41}}, "Si_O_Si_bridges": 39, "oxygens_on_one_Si": 18, "O_O_bonds": 0}, "structure_from_the_learned_potentials": {"cell_angstrom": [10.5, 10.5, 30.0], "elements": "Si O O O O Si Si O O O Si O Si O O Si Si O Si Si O O O O O O O Si O O Si O O O O O O O Si O Si Si O O Si O Si O O O O Si O O O O Si O O O Si O O Si O O Si O O Si Si Si O O O O Hf O O Hf Hf O O O O O Hf O O O O O Hf O O O Hf O O O O O O Hf O O Hf Hf Hf O O O O O Hf O O Hf Hf Hf O O Hf O O Hf O O O O Hf Hf O O Hf O Hf O Hf Hf O Hf Hf O O O Ta O O Ta O O O O Ta Ca O O O Ta O O Ta Ta O O Ca O O", "tags": "1111101001001000110101010100110100111100100110101001001000011110010110111121112112111211121211222122111121221212211111122222212121221122221222221111111111111111111111111", "positions_angstrom": [[9.134, 4.619, 11.818], [2.293, 2.038, 15.706], [3.278, 9.388, 9.941], [8.904, 1.807, 13.638], [10.216, 4.76, 13.051], [1.683, 9.349, 6.12], [9.144, 6.946, 9.775], [3.358, 4.165, 8.716], [4.925, 0.256, 5.878], [8.583, 8.366, 10.348], [9.61, 0.079, 6.304], [5.833, 0.377, 8.344], [1.499, 2.816, 14.564], [0.012, 7.313, 8.996], [5.95, 8.423, 5.548], [5.747, 9.278, 8.614], [8.109, 2.289, 10.218], [8.732, 4.961, 15.253], [7.364, 8.308, 6.392], [6.321, 3.666, 12.145], [2.105, 6.207, 7.963], [2.733, 3.83, 14.084], [8.967, 1.576, 6.126], [7.152, 3.443, 17.118], [4.511, 8.769, 7.669], [5.604, 8.659, 10.129], [7.072, 8.589, 7.976], [4.584, 9.181, 6.075], [8.222, 0.71, 10.614], [2.651, 0.0, 12.164], [1.116, 0.447, 8.425], [7.637, 4.625, 12.422], [8.209, 4.13, 6.816], [3.106, 8.949, 5.397], [7.09, 0.102, 12.952], [0.491, 6.433, 15.105], [6.687, 2.836, 10.759], [4.973, 4.441, 12.064], [8.014, 2.541, 7.048], [8.266, 6.064, 8.717], [7.336, 1.39, 13.905], [0.682, 6.831, 7.592], [0.907, 7.991, 6.513], [0.913, 1.865, 13.401], [2.88, 9.151, 13.028], [1.533, 2.036, 8.41], [10.181, 0.833, 13.592], [8.243, 2.182, 8.62], [1.814, 5.189, 10.561], [2.145, 10.183, 7.432], [6.48, 2.259, 6.641], [2.668, 0.257, 10.567], [10.131, 0.107, 7.862], [10.202, 5.732, 6.936], [6.376, 2.584, 13.411], [7.892, 6.78, 6.223], [8.597, 5.654, 7.167], [3.987, 2.076, 7.45], [8.492, 9.428, 5.985], [9.396, 5.991, 11.027], [7.392, 7.966, 14.389], [3.829, 6.643, 9.844], [9.262, 3.271, 10.881], [5.31, 1.259, 7.082], [0.48, 10.253, 5.426], [3.379, 1.629, 10.03], [3.064, 2.584, 8.648], [1.147, 0.131, 10.004], [3.641, 7.996, 12.09], [2.675, 5.5, 9.283], [4.082, 8.095, 10.474], [10.205, 5.062, 14.645], [7.184, 2.697, 20.398], [0.458, 3.799, 15.327], [2.014, 9.262, 22.789], [6.27, 0.314, 18.707], [0.266, 9.325, 19.079], [3.662, 5.362, 20.932], [9.012, 9.262, 22.788], [3.668, 9.284, 19.166], [2.046, 6.745, 20.488], [3.764, 8.936, 24.602], [1.589, 8.511, 13.768], [8.832, 8.164, 18.905], [0.232, 0.108, 20.861], [2.009, 1.289, 22.588], [0.281, 4.037, 19.455], [9.224, 5.421, 18.984], [1.89, 5.385, 18.985], [5.513, 4.01, 22.788], [3.759, 2.628, 20.769], [9.014, 4.014, 22.791], [5.529, 6.719, 20.482], [3.8, 7.852, 20.665], [3.762, 1.243, 24.542], [0.262, 6.495, 24.553], [3.764, 10.375, 23.071], [0.272, 5.405, 20.999], [7.263, 6.494, 24.547], [2.014, 4.014, 22.786], [6.68, 6.56, 14.657], [7.282, 0.11, 20.953], [5.686, 8.329, 19.033], [5.503, 1.562, 20.395], [0.266, 3.684, 24.601], [7.299, 7.967, 20.882], [5.512, 7.789, 24.178], [0.262, 10.377, 23.072], [7.459, 4.349, 18.984], [7.262, 3.684, 24.603], [1.907, 2.859, 18.995], [0.262, 8.937, 24.601], [9.01, 1.29, 22.591], [3.896, 0.093, 20.745], [3.687, 4.028, 19.242], [7.359, 5.45, 20.86], [9.159, 2.929, 18.917], [9.01, 1.54, 20.432], [9.047, 6.765, 20.49], [9.012, 7.79, 24.179], [9.014, 6.541, 22.594], [3.764, 6.494, 24.55], [5.512, 2.538, 24.177], [5.51, 1.289, 22.592], [0.262, 1.244, 24.544], [1.984, 1.462, 20.463], [7.261, 8.935, 24.602], [1.952, 0.026, 18.996], [5.51, 6.537, 22.594], [5.342, 4.376, 15.24], [9.013, 2.538, 24.177], [2.012, 7.791, 24.182], [8.986, 0.071, 18.979], [5.45, 5.157, 19.197], [0.263, 5.129, 23.079], [5.514, 9.26, 22.786], [3.764, 5.127, 23.077], [7.264, 1.243, 24.549], [6.342, 1.627, 17.125], [7.263, 5.126, 23.076], [2.011, 6.541, 22.597], [2.013, 2.539, 24.174], [7.264, 10.377, 23.075], [3.763, 3.685, 24.602], [7.285, 1.074, 15.485], [2.14, 8.001, 18.796], [3.835, 3.313, 15.687], [0.246, 2.63, 20.891], [6.443, 8.946, 15.305], [7.366, 9.297, 19.468], [3.38, 4.352, 17.143], [0.291, 7.926, 20.541], [3.868, 7.274, 15.964], [7.1, 5.96, 17.477], [4.614, 8.891, 15.746], [2.081, 6.402, 16.961], [10.439, 10.406, 14.902], [5.072, 2.554, 18.638], [4.169, 9.814, 17.263], [6.977, 5.13, 15.88], [7.639, 8.179, 12.827], [0.558, 8.633, 16.927], [0.172, 8.521, 15.157], [8.268, 9.669, 11.702], [3.86, 9.636, 14.216], [4.797, 1.758, 15.991], [3.102, 5.363, 12.322], [9.918, 10.155, 12.457], [8.862, 8.1, 15.078]]}, "structure_after_r2SCAN": {"cell_angstrom": [10.5, 10.5, 30.0], "elements": "Si O O O O Si Si O O O Si O Si O O Si Si O Si Si O O O O O O O Si O O Si O O O O O O O Si O Si Si O O Si O Si O O O O Si O O O O Si O O O Si O O Si O O Si O O Si Si Si O O O O Hf O O Hf Hf O O O O O Hf O O O O O Hf O O O Hf O O O O O O Hf O O Hf Hf Hf O O O O O Hf O O Hf Hf Hf O O Hf O O Hf O O O O Hf Hf O O Hf O Hf O Hf Hf O Hf Hf O O O Ta O O Ta O O O O Ta Ca O O O Ta O O Ta Ta O O Ca O O", "tags": "1111101001001000110101010100110100111100100110101001001000011110010110111121112112111211121211222122111121221212211111122222212121221122221222221111111111111111111111111", "positions_angstrom": [[9.298, 4.504, 11.813], [2.516, 1.779, 15.677], [3.258, 9.333, 9.942], [8.979, 1.59, 13.634], [10.434, 4.637, 13.006], [1.683, 9.349, 6.12], [9.171, 6.874, 9.787], [3.358, 4.165, 8.716], [4.925, 0.256, 5.878], [8.55, 8.257, 10.362], [9.61, 0.079, 6.304], [5.833, 0.377, 8.344], [1.76, 2.581, 14.53], [0.012, 7.313, 8.996], [5.95, 8.423, 5.548], [5.747, 9.278, 8.614], [8.243, 2.195, 10.224], [9.056, 4.671, 15.28], [7.364, 8.308, 6.392], [6.488, 3.545, 12.204], [2.105, 6.207, 7.963], [3.033, 3.513, 14.005], [8.967, 1.576, 6.126], [7.515, 3.068, 17.144], [4.511, 8.769, 7.669], [5.613, 8.659, 10.126], [7.072, 8.589, 7.976], [4.584, 9.181, 6.075], [8.427, 0.628, 10.638], [2.748, -0.036, 12.165], [1.116, 0.447, 8.425], [7.844, 4.432, 12.52], [8.209, 4.13, 6.816], [3.106, 8.949, 5.397], [7.079, -0.056, 12.847], [0.741, 6.272, 15.066], [6.836, 2.716, 10.826], [5.178, 4.388, 12.118], [8.014, 2.541, 7.048], [8.266, 6.064, 8.717], [7.402, 1.177, 13.852], [0.682, 6.831, 7.592], [0.907, 7.991, 6.513], [1.008, 1.664, 13.439], [3.018, 9.128, 13.041], [1.533, 2.036, 8.41], [10.276, 0.636, 13.65], [8.243, 2.182, 8.62], [1.855, 5.17, 10.586], [2.145, 10.183, 7.432], [6.48, 2.259, 6.641], [2.691, 0.224, 10.562], [10.131, 0.107, 7.862], [10.202, 5.732, 6.936], [6.464, 2.419, 13.438], [7.892, 6.78, 6.223], [8.597, 5.654, 7.167], [3.987, 2.076, 7.45], [8.492, 9.428, 5.985], [9.456, 5.89, 11.015], [7.656, 7.713, 14.467], [3.849, 6.618, 9.84], [9.416, 3.178, 10.852], [5.31, 1.259, 7.082], [0.48, 10.253, 5.426], [3.391, 1.606, 10.021], [3.064, 2.584, 8.648], [1.166, 0.121, 10.007], [3.746, 7.972, 12.097], [2.675, 5.5, 9.283], [4.106, 8.068, 10.472], [10.487, 4.887, 14.607], [7.605, 2.303, 20.429], [0.819, 3.672, 15.281], [2.455, 8.855, 22.819], [6.702, -0.05, 18.732], [0.683, 8.958, 19.13], [4.085, 4.97, 20.955], [9.454, 8.855, 22.818], [4.086, 8.89, 19.206], [2.47, 6.352, 20.514], [4.206, 8.529, 24.632], [1.743, 8.476, 13.798], [9.264, 7.784, 18.951], [0.656, -0.28, 20.902], [2.451, 0.883, 22.618], [0.708, 3.642, 19.489], [9.662, 5.044, 19.009], [2.293, 5.009, 19.009], [5.954, 3.604, 22.818], [4.187, 2.255, 20.812], [9.455, 3.607, 22.821], [5.953, 6.326, 20.509], [4.221, 7.459, 20.703], [4.204, 0.836, 24.572], [0.703, 6.088, 24.582], [4.206, 9.968, 23.101], [0.701, 5.009, 21.032], [7.705, 6.087, 24.577], [2.456, 3.607, 22.816], [7.011, 6.272, 14.737], [7.711, -0.291, 20.984], [6.103, 7.94, 19.071], [5.924, 1.18, 20.434], [0.707, 3.277, 24.631], [7.726, 7.578, 20.912], [5.954, 7.383, 24.208], [0.704, 9.97, 23.102], [7.897, 3.965, 18.999], [7.703, 3.277, 24.633], [2.335, 2.465, 19.038], [0.704, 8.531, 24.631], [9.452, 0.883, 22.621], [4.344, -0.298, 20.782], [4.094, 3.65, 19.261], [7.795, 5.06, 20.877], [9.579, 2.547, 18.952], [9.432, 1.154, 20.461], [9.48, 6.38, 20.519], [9.454, 7.383, 24.208], [9.456, 6.134, 22.624], [4.206, 6.087, 24.58], [5.954, 2.132, 24.207], [5.952, 0.882, 22.621], [0.704, 0.837, 24.574], [2.423, 1.08, 20.505], [7.703, 8.528, 24.632], [2.387, -0.365, 19.067], [5.952, 6.13, 22.624], [5.646, 4.101, 15.341], [9.455, 2.132, 24.207], [2.454, 7.384, 24.212], [9.418, -0.304, 19.018], [5.868, 4.762, 19.235], [0.705, 4.722, 23.109], [5.956, 8.854, 22.816], [4.205, 4.721, 23.106], [7.705, 0.836, 24.578], [6.624, 1.276, 17.151], [7.705, 4.719, 23.106], [2.453, 6.134, 22.627], [2.455, 2.132, 24.204], [7.706, 9.97, 23.104], [4.204, 3.278, 24.632], [7.374, 0.756, 15.407], [2.564, 7.611, 18.805], [4.12, 3.007, 15.661], [0.672, 2.236, 20.922], [6.606, 8.662, 15.291], [7.784, 8.91, 19.495], [3.694, 4.002, 17.154], [0.727, 7.535, 20.573], [3.987, 7.088, 15.786], [7.515, 5.601, 17.548], [4.781, 8.693, 15.678], [2.358, 6.085, 16.959], [10.511, 10.224, 14.976], [5.456, 2.174, 18.683], [4.547, 9.486, 17.316], [7.312, 4.822, 15.933], [7.927, 8.051, 12.936], [0.902, 8.411, 16.97], [0.393, 8.35, 15.22], [8.381, 9.56, 11.717], [4.029, 9.597, 14.218], [5.0, 1.456, 16.108], [3.233, 5.186, 12.3], [10.041, 9.976, 12.499], [9.086, 7.873, 15.238]]}, "run_times": ["melt and quench of 2 cells with the learned potential PET-MAD, 64 runs (169 atoms): 2,121 to 4,996 s each on 4 vCPUs (AMD EPYC, Intel Xeon).", "r²SCAN relaxation, 128 runs (169 atoms): 104 to 1,045 s each on 16 vCPUs (AMD EPYC, Intel Xeon).", "HSE06 single point, 4 runs (169 atoms): 406 to 755 s each on 16 vCPUs (AMD EPYC)."]}